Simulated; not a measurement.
{"formula": "SrIr2P2", "space_group": "P3_221", "property": "second-order optical susceptibility", "method": {"name": "r²SCAN perturbation theory to third order, for the electrons at low frequency with the ions held", "program": "The DFT code, with our own scripts for the figures over directions", "known_error": "The error of these figures isn't known, since our tests against measurement counted no such run."}, "notes": ["The response has local fields but no excitons, and keeps r²SCAN's own gap, which is about 0.5 eV on its k-mesh, though a mesh can miss the band edges.", "The values leave out spin–orbit coupling.", "The remaining notes are on the crystal's structure and ground state.", "The ground state's two gaps alone don't show whether spin–orbit coupling has inverted the bands.", "With spin–orbit coupling a gap in r²SCAN is usually too narrow, unless the bands are inverted, so it needn't be nearer the real one than the gap without."], "caution": "Some of these results are doubtful; see the notes after them.", "structure": {"cell": {"a": 6.729, "c": 7.11}, "sites": [["Sr", "3a", 0.3997, 0, "2/3"], ["Ir", "3a", 0.8707, 0, "2/3"], ["Ir", "3b", 0.4902, 0, "1/6"], ["P", "6c", 0.1232, 0.7839, 0.0422]], "relaxed_in": "r²SCAN", "starting_structure": "a calculated one from the Materials Project"}, "values": {"powder_d_pm_per_V": null, "largest_d_with_pump_and_harmonic_polarised_alike_pm_per_V": null}, "ground_state": {"method": "r²SCAN", "program": "dft", "energy_above_hull_meV_per_atom": 0, "magnetic_order": "none"}, "notes_on_the_results": {"notes": ["This run failed a check, so its figures are only in these notes, as calculated, and aren't given as values. In r²SCAN the least direct gap is only 0.38 eV, under our limit of 0.7 eV, below which a response of third order depends strongly on the gap, and may not be converged.", "d = χ⁽²⁾/2 in pm/V, with x along a and z along c: d₁₁ = +484, and symmetry gives the rest.", "Kurtz and Perry's root mean square over orientations, as for a powder, is 334 pm/V. With the pump and its harmonic polarised alike, d reaches 484 pm/V, along a.", "The electrons' refractive index at low frequency is 5.513 for light polarised across c and 6.115 along it. Miller's ratio, the powder's d over the cube of the mean susceptibility of 31.7, is 0.010 pm/V. The run bounds its own numerical error at 1.16 pm/V in an entry of d.", "The remaining notes are on the crystal's structure and ground state.", "In r²SCAN, a gap as narrow as this crystal's is often half the real one, or less."]}, "run_times": {"this_property": ["r²SCAN DFPT Raman tensors and χ⁽²⁾ with their ground state (15 atoms, 4×4×4 k-mesh, 6×6×6 k-mesh for the density and further k-points of its own for the field's response): 42 min on 16 vCPUs (AMD EPYC)."]}}